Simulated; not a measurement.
{"series": "Capture at the (-2/-3) level of Ca_Al in α-Al₂O₃, alone and with a neighbouring defect", "what_changes": "the neighbour", "about": "These values are gathered from the members' own records, and the series may have further members that aren't given here. A pair of members is compared in the methods that have both. The methods disagree on it if two put it in opposite orders, each by more than any stated margin, and it's otherwise too close to tell if one is within that margin. Signs are counted likewise. A percentage is null where the mean size is within the margin. Agreement between methods doesn't show that they're right.", "quantities": [{"quantity": "the level above the valence band, in eV", "methods_and_checks": ["DFT, in supercells of 120 to 224 sites, with the screened hybrid HSE06, r²SCAN with 1/ε∞ of exact exchange (DD-r²SCAN), the middle-range hybrid HISS and plain r²SCAN. Each has its own band edges and its own curves, along the line between the two charges' minima. A small v is a vacancy. HSE06's levels passed their lab check, missing 55 measured ones, mostly in Si, Ge and GaN, by 0.13 eV on average (10% of the gap), while HISS's and r²SCAN's failed it. HSE06's differences within a host missed by 0.14 eV, nearly their own mean size, its only three in oxides were about 0.4 eV too shallow, and no gate oxide or silicon nitride was checked."], "members": [{"member": "Ca_Al–v_Al", "note": "Its own record has further notes.", "HSE06": 2.42, "DD-r²SCAN": 3.22, "HISS": 3.0, "r²SCAN": 1.33}, {"member": "C_Al–Ca_Al", "note": "Its own record has further notes. In C_Al–Ca_Al(-2), C has left its site. In C_Al–Ca_Al(-3), C has left its site.", "HSE06": 6.29, "DD-r²SCAN": 7.15, "HISS": 6.82, "r²SCAN": 5.42}, {"member": "Ca_Al–Si_Al", "note": "-3 is never the stable charge. Its own record has further notes. In Ca_Al–Si_Al(-2), Si has left its site. It's outside the gap in r²SCAN.", "HSE06": 8.02, "DD-r²SCAN": 9.04, "HISS": 8.72, "r²SCAN": 7.17}, {"member": "Ca_Al–Ga_Al", "note": "-2 is never the stable charge. Its own record has further notes.", "HSE06": 7.41, "DD-r²SCAN": 8.65, "HISS": 8.14, "r²SCAN": 6.68}, {"member": "Ca_Al–Ge_Al", "note": "Its own record has further notes. It's outside the gap in r²SCAN.", "HSE06": 8.0, "DD-r²SCAN": 8.97, "HISS": 8.64, "r²SCAN": 7.16}], "agreement": {"margin": 0.03, "all methods": {"on_each_member's_sign": {"agree": 5, "disagree": 0}, "on_each_pair's_order": {"agree": 9, "disagree": 0, "too_close_to_tell": 1}}, "DD-r²SCAN against HSE06": {"on_each_member's_sign": {"agree": 5, "disagree": 0}, "on_each_pair's_order": {"agree": 9, "disagree": 0, "too_close_to_tell": 1}, "mean_difference": 0.978, "mean_absolute_difference_as_percent_of_the_mean_size": 15.2, "mean_absolute_difference_in_changes_between_members_as_percent_of_their_mean_size": 8.1}, "HISS against HSE06": {"on_each_member's_sign": {"agree": 5, "disagree": 0}, "on_each_pair's_order": {"agree": 9, "disagree": 0, "too_close_to_tell": 1}, "mean_difference": 0.636, "mean_absolute_difference_as_percent_of_the_mean_size": 9.9, "mean_absolute_difference_in_changes_between_members_as_percent_of_their_mean_size": 4.0}, "r²SCAN against HSE06": {"on_each_member's_sign": {"agree": 5, "disagree": 0}, "on_each_pair's_order": {"agree": 9, "disagree": 0, "too_close_to_tell": 1}, "mean_difference": -0.876, "mean_absolute_difference_as_percent_of_the_mean_size": 13.6, "mean_absolute_difference_in_changes_between_members_as_percent_of_their_mean_size": 5.8}}}, {"quantity": "the mean of the two charges' relaxation energies, in eV", "methods_and_checks": ["DFT, in supercells of 120 to 224 sites, with the screened hybrid HSE06, r²SCAN with 1/ε∞ of exact exchange (DD-r²SCAN), the middle-range hybrid HISS and plain r²SCAN. Each has its own band edges and its own curves, along the line between the two charges' minima. A small v is a vacancy. These missed their lab check: 20 in HSE06, mostly in GaN, were too large by 0.17 eV on average (53% of their mean), as an offset and not a factor, though changes within a host were good to 28%."], "members": [{"member": "Ca_Al–v_Al", "note": "Its own record has further notes.", "HSE06": 3.69, "DD-r²SCAN": 4.36, "HISS": 4.48, "r²SCAN": 2.87}, {"member": "C_Al–Ca_Al", "note": "Its own record has further notes. In C_Al–Ca_Al(-2), C has left its site. In C_Al–Ca_Al(-3), C has left its site.", "HSE06": 1.96, "DD-r²SCAN": 2.15, "HISS": 2.13, "r²SCAN": 1.9}, {"member": "Ca_Al–Si_Al", "note": "-3 is never the stable charge. Its own record has further notes. In Ca_Al–Si_Al(-2), Si has left its site. HSE06's, DD-r²SCAN's, HISS's and r²SCAN's rest on an extended curve.", "HSE06": 2.46, "DD-r²SCAN": 2.72, "HISS": 2.75, "r²SCAN": 2.37}, {"member": "Ca_Al–Ga_Al", "note": "-2 is never the stable charge. Its own record has further notes. r²SCAN's rests on an extended curve.", "HSE06": 1.68, "DD-r²SCAN": 1.83, "HISS": 1.87, "r²SCAN": 1.63}, {"member": "Ca_Al–Ge_Al", "note": "Its own record has further notes. HSE06's and r²SCAN's rest on an extended curve.", "HSE06": 1.79, "DD-r²SCAN": 1.97, "HISS": 1.93, "r²SCAN": 1.72}], "agreement": {"margin": 0.03, "all methods": {"on_each_member's_sign": {"agree": 5, "disagree": 0}, "on_each_pair's_order": {"agree": 10, "disagree": 0}}, "DD-r²SCAN against HSE06": {"on_each_member's_sign": {"agree": 5, "disagree": 0}, "on_each_pair's_order": {"agree": 10, "disagree": 0}, "mean_difference": 0.29, "mean_absolute_difference_as_percent_of_the_mean_size": 12.5, "mean_absolute_difference_in_changes_between_members_as_percent_of_their_mean_size": 23.9}, "HISS against HSE06": {"on_each_member's_sign": {"agree": 5, "disagree": 0}, "on_each_pair's_order": {"agree": 10, "disagree": 0}, "mean_difference": 0.316, "mean_absolute_difference_as_percent_of_the_mean_size": 13.6, "mean_absolute_difference_in_changes_between_members_as_percent_of_their_mean_size": 30.3}, "r²SCAN against HSE06": {"on_each_member's_sign": {"agree": 5, "disagree": 0}, "on_each_pair's_order": {"agree": 10, "disagree": 0}, "mean_difference": -0.218, "mean_absolute_difference_as_percent_of_the_mean_size": 9.4, "mean_absolute_difference_in_changes_between_members_as_percent_of_their_mean_size": 33.5}}}, {"quantity": "the classical barrier to capturing an electron, in eV, where the level is in the gap and the curves give one under 2.5", "methods_and_checks": ["DFT, in supercells of 120 to 224 sites, with the screened hybrid HSE06, r²SCAN with 1/ε∞ of exact exchange (DD-r²SCAN), the middle-range hybrid HISS and plain r²SCAN. Each has its own band edges and its own curves, along the line between the two charges' minima. A small v is a vacancy. These missed their lab check: half of 16 in HSE06 were 0.12 to 2.3 eV where the measured activation energy is under 0.09, so a high one doesn't show that the real capture is slow."], "members": [{"member": "Ca_Al–v_Al", "note": "Its own record has further notes. HSE06's, DD-r²SCAN's and HISS's rest on an extended curve.", "HSE06": 0.03, "HISS": 0.06}, {"member": "C_Al–Ca_Al", "note": "Its own record has further notes. In C_Al–Ca_Al(-2), C has left its site. In C_Al–Ca_Al(-3), C has left its site.", "HSE06": 0.0, "HISS": 0.05, "r²SCAN": 0.0}, {"member": "Ca_Al–Si_Al", "note": "-3 is never the stable charge. Its own record has further notes. In Ca_Al–Si_Al(-2), Si has left its site."}, {"member": "Ca_Al–Ga_Al", "note": "-2 is never the stable charge. Its own record has further notes.", "DD-r²SCAN": 0.02, "HISS": 0.05}, {"member": "Ca_Al–Ge_Al", "note": "Its own record has further notes."}]}, {"quantity": "the classical barrier to capturing a hole, in eV, where the level is in the gap and the curves give one under 2.5", "methods_and_checks": ["DFT, in supercells of 120 to 224 sites, with the screened hybrid HSE06, r²SCAN with 1/ε∞ of exact exchange (DD-r²SCAN), the middle-range hybrid HISS and plain r²SCAN. Each has its own band edges and its own curves, along the line between the two charges' minima. A small v is a vacancy. These missed their lab check: half of 16 in HSE06 were 0.12 to 2.3 eV where the measured activation energy is under 0.09, so a high one doesn't show that the real capture is slow."], "members": [{"member": "Ca_Al–v_Al", "note": "Its own record has further notes.", "HSE06": 0.0, "DD-r²SCAN": 0.0, "HISS": 0.08}, {"member": "C_Al–Ca_Al", "note": "Its own record has further notes. In C_Al–Ca_Al(-2), C has left its site. In C_Al–Ca_Al(-3), C has left its site. HSE06's is over 2.5."}, {"member": "Ca_Al–Si_Al", "note": "-3 is never the stable charge. Its own record has further notes. In Ca_Al–Si_Al(-2), Si has left its site. HSE06's is over 2.5."}, {"member": "Ca_Al–Ga_Al", "note": "-2 is never the stable charge. Its own record has further notes. HSE06's is over 2.5."}, {"member": "Ca_Al–Ge_Al", "note": "Its own record has further notes. HSE06's is over 2.5."}]}]}